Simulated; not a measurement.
{"formula": "Ca2IrPtGe4", "space_group": "Amm2", "property": "Bader charges", "method": {"name": "r²SCAN, with Bader's analysis of the density", "program": "our DFT code", "known_error": "In our tests on over 100 crystals, our DFT code's and VASP's mean charges of an element differed by 0.01 e in the median, and by about 0.3 e at most, in perchlorates, where our DFT code's match a calculation with all the electrons."}, "notes": ["A Bader charge is not an oxidation state: in a salt it's usually smaller, and in an alloy it also counts how the atoms share the space.", "Our own script averages the atoms' charges, and gives any maximum of the density on a bond between two like atoms of a non-metal or metalloid to those atoms.", "Electrons between the atoms, as in an electride, count as an atom's unless the density has a maximum there.", "The values leave out spin–orbit coupling."], "structure": {"cell": {"a": 6.956, "b": 4.116, "c": 10.781}, "sites": [["Ca", "2a", 0, 0, 0], ["Ca", "2b", 0.5, 0, 0.1388], ["Ir", "2a", 0, 0, 0.2755], ["Pt", "2b", 0.5, 0, 0.8629], ["Ge", "4c", 0.1986, 0, 0.7183], ["Ge", "4c", 0.2936, 0, 0.4186]], "relaxed_in": "r²SCAN", "starting_structure": "a calculated one from the Open Quantum Materials Database"}, "values": {"mean_charges_e": {"Ca": 1.39, "Ir": -1.29, "Pt": -1.29, "Ge": -0.05}, "mean_basin_volumes_Å3": {"Ca": 13.5, "Ir": 23.4, "Pt": 23.8, "Ge": 20.0}}, "ground_state": {"method": "r²SCAN", "program": "our DFT code", "energy_above_hull_meV_per_atom": 64, "magnetic_order": "none"}, "run_times": {"this_property": ["Our DFT code, r²SCAN single point with Bader charges (8 atoms, 576 k-points): 40 s on 4 vCPUs (AMD EPYC)."]}}